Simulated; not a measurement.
{"formula": "C18H20N8O2Pd", "space_group": "P-1", "property": "orbital make-up of the electronic states", "method": {"name": "r²SCAN+rVV10, with Löwdin's projections of the states", "program": "our DFT code", "known_error": "In our tests on 61 crystals, our DFT code and VASP agreed within 0.05 eV on a centre and 1 point on a share nine times in ten, but another choice of orbitals often changes a share by 10 to 60% of itself, and typically moves a centre by 0.1 eV, or by 0.3 for an early metal's d and 0.7 for a metal's p."}, "notes": ["Our DFT code projects the states on free atoms' orbitals, made orthogonal by Löwdin's method, and our own script averages over energy, so counts and shares are approximate.", "A shell's centre is the mean energy of the middle 80% of its filled states, over all its element's atoms, and its marks are the means around their 10% and 90% points. Its count includes its share of the bonds, so a formally empty shell has one too.", "What a shell has below the lowest energy that is counted, as in the 2s bands of N, O and F, is left out, so its count can be short.", "Energies are from the valence-band top, and states are counted down to −12 eV. A shell may have gaps between its marks, so its centre is a mean and needn't be a level. Weight in a distant band can pull a mark far out, and the centre too.", "The shares of the highest filled and the lowest empty state are means over any states that are degenerate with them. Those within 0.3 eV can differ, since a flatter band nearby can outweigh that state.", "The rest of the states lies in shells that aren't named, such as most elements' outer s, or in no orbital, as between the atoms. Most metals' empty p shells aren't projected on, so their neighbours' counts and shares take in part of that weight.", "The remaining notes are on the crystal's structure and ground state.", "In a crystal of molecules, the gap in r²SCAN+rVV10 was typically 35 to 45% narrower than by G₀W₀ in our tests."], "structure": {"cell": {"a": 4.487, "b": 10.448, "c": 10.755, "alpha": 68.66, "beta": 79.2, "gamma": 89.11}, "sites": [["Pd", "1a", 0, 0, 0], ["C", "2i", 0.105, 0.1807, 0.8502], ["C", "2i", 0.1507, 0.8567, 0.594], ["C", "2i", 0.1649, 0.6463, 0.5396], ["C", "2i", 0.24, 0.0534, 0.1127], ["C", "2i", 0.2633, 0.7987, 0.4846], ["C", "2i", 0.3002, 0.6443, 0.7504], ["C", "2i", 0.3228, 0.6129, 0.9879], ["C", "2i", 0.4036, 0.5692, 0.8784], ["C", "2i", 0.4195, 0.5444, 0.1088], ["O", "2i", 0.4152, 0.1819, 0.5459], ["N", "2i", 0.1676, 0.2852, 0.7591], ["N", "2i", 0.2476, 0.5776, 0.6722], ["N", "2i", 0.2623, 0.7769, 0.7167], ["N", "2i", 0.3851, 0.0815, 0.1789], ["H", "2i", 0.0807, 0.3656, 0.4521], ["H", "2i", 0.0973, 0.1475, 0.3837], ["H", "2i", 0.1665, 0.8526, 0.3947], ["H", "2i", 0.1798, 0.6989, 0.9797], ["H", "2i", 0.2358, 0.963, 0.5632], ["H", "2i", 0.2388, 0.4719, 0.7098], ["H", "2i", 0.2784, 0.5977, 0.4705], ["H", "2i", 0.3632, 0.8296, 0.7644], ["H", "2i", 0.3398, 0.2053, 0.6254], ["H", "2i", 0.3525, 0.5791, 0.1928]], "relaxed_in": "r²SCAN+rVV10", "starting_structure": "a measured one from the Crystallography Open Database"}, "values": {"filled_shells": {"Pd 4d": {"electrons_per_atom": 8.8, "centre_eV": -2.17, "lower_mark_eV": -6.3, "upper_mark_eV": -0.3}, "C 2p": {"electrons_per_atom": 2.6, "centre_eV": -4.76, "lower_mark_eV": -8.6, "upper_mark_eV": -1.6}, "O 2p": {"electrons_per_atom": 4.7, "centre_eV": -3.61, "lower_mark_eV": -8.4, "upper_mark_eV": -0.9}, "N 2p": {"electrons_per_atom": 3.6, "centre_eV": -3.84, "lower_mark_eV": -8.7, "upper_mark_eV": -1.0}, "H 1s": {"electrons_per_atom": 0.6, "centre_eV": -5.88, "lower_mark_eV": -9.5, "upper_mark_eV": -2.5}}, "shares_within_0.3_eV_of_the_valence_band_top_percent": {"Pd 4d": 66, "N 2p": 10, "C 2p": 9, "the rest": 15}, "shares_within_0.3_eV_of_the_conduction_band_bottom_percent": {"C 2p": 70, "N 2p": 23, "H 1s": 3, "the rest": 4}, "shares_of_the_highest_filled_state_percent": {"Pd 4d": 65, "N 2p": 11, "C 2p": 9, "the rest": 15}, "shares_of_the_lowest_empty_state_percent": {"C 2p": 70, "N 2p": 22, "H 1s": 4, "the rest": 4}}, "ground_state": {"method": "r²SCAN+rVV10", "program": "our DFT code", "energy_above_hull_meV_per_atom": 208, "magnetic_order": "none"}, "run_times": {"this_property": ["Our DFT code, r²SCAN+rVV10 single point with density of states (49 atoms, 54 k-points, 468-point k-mesh for the density of states): 96 s on 16 vCPUs (AMD EPYC)."]}}